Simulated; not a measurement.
{"formula": "CdZnTe2", "space_group": "Cm", "property": "point defect", "of": {"defect": "interstitial Te"}, "method": {"name": "r²SCAN+rVV10 supercell at one k-point, searched from several starting structures in PBEsol, corrected for its size, and set against HSE06's band edges", "program": "VASP 6.6.1, with our DFT code for the band edges and the permittivity, and pydefect 0.10.1 for the correction", "known_error": "This sort of defect wasn't checked systematically, but donors' levels deeper than 0.1 eV were 0.4 eV from measured ones on average, and anion vacancies' 0.6 eV; formation energies were 0.5 eV off for Schottky and Frenkel pairs, nearly all in halides, and a like calculation of neutral oxygen vacancies was 0.8 eV off."}, "notes": ["Charges from +2 to −2 were calculated, in a supercell of 48 atoms whose images lie 11.8 Å apart. There, at one mean-value k-point, away from Γ, VASP relaxed 16 defect structures with PBEsol, and then, with r²SCAN+rVV10, the best at each charge that the defect held. A relaxation stops, often at its first step in the second functional, once it is predicted to gain under 4 meV more in the first or 8 meV in the second, and that gain is counted. One that runs out of steps may have up to 50 meV left. The size correction (after Kumagai and Oba) uses a static permittivity of 10.5 to 10.6 by axis.", "Each charge's spin was chosen in PBEsol, at a k-point that splits degenerate levels, so a higher one may be the true one. Only its likeliest places were calculated, so a lower one may have been missed. Only the nearest neighbours are listed, so longer bonds may be left out.", "The remaining notes are on the crystal's structure and ground state.", "The gap in r²SCAN+rVV10 is typically 20 to 30% too narrow, by our tests.", "With spin–orbit coupling a gap in r²SCAN+rVV10 is usually too narrow, so it needn't be nearer the real one than the gap without."], "caution": "Some of these results are doubtful; see the notes after them.", "values": {"stable_charges": null, "transition_levels": null, "formation_energy_with_fermi_level_at_valence_band_top_eV": null, "formation_energy_with_fermi_level_in_mid_gap_eV": null}, "structure": {"cell": {"a": 14.74, "b": 4.433, "c": 7.747, "beta": 99.74}, "sites": [["Cd", "2a", 0, 0, 0], ["Cd", "2a", 0.2449, 0, 0.7371], ["Zn", "2a", 0.4938, 0, 0.4858], ["Zn", "2a", 0.7488, 0, 0.2468], ["Te", "2a", 0.1938, 0, 0.0712], ["Te", "2a", 0.4383, 0, 0.7911], ["Te", "2a", 0.6753, 0, 0.5347], ["Te", "2a", 0.9306, 0, 0.3174]], "relaxed_in": "r²SCAN+rVV10", "starting_structure": "a calculated one from the Alexandria database"}, "ground_state": {"method": "r²SCAN+rVV10", "program": "our DFT code", "energy_above_hull_meV_per_atom": 8, "magnetic_order": "none"}, "notes_on_the_results": {"notes": ["The band edges are HSE06's, by our DFT code, 1.8 eV apart. Aligned by the mean electrostatic potential, HSE06's valence-band top lies 0.24 eV below r²SCAN+rVV10's, and its conduction-band bottom 0.20 eV above r²SCAN+rVV10's, whose gap is 1.39 eV with the supercell's settings. These values leave out spin–orbit coupling, which narrows the ground state's gap by 0.25 eV. Unless it is said below, a deep level stays put while those edges move, so its depth changes by that edge's shift.", "The defect's levels aren't settled, since at a charge of −2 the whole cell rearranged. Started from the same rearrangement, the perfect supercell gains nothing that matters in PBEsol, so the rearrangement is the defect's own, and reaches too far for this cell.", "The study goes on without counting those runs of the defect, so none of the numbers below is settled. That leaves no calculated state at a charge of −2, though one there may be stable. It may lie far lower, so any formation energy below may be far too high, and any charge beyond those that were calculated is a guess. As the Fermi level rises through the gap, the defect's charge goes from +1 to 0. (+1/0) lies 0.39 eV above the valence-band top and 1.44 eV below the conduction-band bottom.", "At a charge of 0, it has 1 Zn at 2.47 Å and 2 Te at 2.94 to 2.97 Å, and one Te atom has moved 0.9 Å away from it. At a charge of +1, with one unpaired electron and 65% of the atoms' spin on two Te, it has 1 Zn at 2.57 Å, 1 Te at 2.77 Å and 2 Cd at 3.07 to 3.15 Å, and one Te atom has moved 1.5 Å away from it.", "Formation energy, not settled: 1.65 eV with the Fermi level in mid-gap (1.26 eV at the valence-band top and 1.65 eV at the conduction-band bottom), under the conditions of growth that favour the defect most, with a chemical potential, counted from the element at 0 K, of 0.00 eV for Te, in equilibrium with elemental Te. Under the conditions that favour it least, it costs 1.03 eV more. These energies put the crystal 8 meV per atom above its competing phases of other formulas, which is within the functional's error, so it is taken as level with them, which narrows the chemical potentials' range or fixes them.", "At a charge of +1 the defect can capture an electron from the conduction-band bottom, which frees 1.44 eV. Its luminescence isn't settled, since with the atoms held the charge of 0 came out below its relaxed state, so these numbers are only for information. The relaxation is −0.05 eV within the cell, and 0.00 eV with the correction for its size, which would put the emission's peak at 1.44 eV.", "These further numbers aren't settled. A state at a charge of −2 isn't counted, since the whole cell rearranged. If it is counted, then by r²SCAN+rVV10's own states, at +2, +1, 0, −1 and −2, the uncounted state at a charge of −2 misses being stable by 0.85 eV.", "Another form of this crystal is 4 meV per atom lower, so this one may be unstable to a distortion that this supercell can't hold."]}, "run_times": {"this_property": ["Our DFT code, r²SCAN single point, 2 runs (8 atoms): 8 s (36 k-points) and 20 s (160 k-points) on 4 vCPUs (AMD EPYC).", "Our DFT code, r²SCAN single point with band energies, 3 runs (8 atoms): from 9 s (36 k-points, bands at 11 k-points) to 29 s (36 k-points, bands at 100 k-points) on 4 vCPUs (AMD EPYC), summing to 56 s.", "Our DFT code, HSE06 single point (8 atoms, 72 k-points): 2.2 min on 16 vCPUs (AMD EPYC).", "Our DFT code, r²SCAN DFPT Γ-point phonons, permittivity and Born charges with their ground state (8 atoms, 96 k-points, 432-point k-mesh for the density and further k-points of its own for the field's response): 3.7 min on 16 vCPUs (AMD EPYC).", "pydefect, finite-size charge corrections, 16 runs: 2 to 3 s each on 4 vCPUs (AMD EPYC), summing to 41 s.", "Its runs, timed or not, include those on the perfect crystal, and any on an element, but not those behind its hull of competing phases."]}}